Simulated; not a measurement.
{"formula": "HfTiN2", "space_group": "R-3m", "property": "electron–phonon coupling and superconductivity", "method": {"name": "Harmonic phonons and their coupling to the electrons by linear response in r²SCAN, without spin–orbit coupling, and then the isotropic Eliashberg equations, with an assumed μ* of 0.13, the conventional value (arXiv:cond-mat/9604124), which we take at the phonons' root mean square energy", "program": "dft", "known_error": "In our tests on 39 superconductors it gave 0.3 to 5.5 times the measured transition temperature, and typically 1.3 times, on 20 its λ was typically 1.5 times the value inferred from experiment, and a few metals that hardly superconduct, or don't, got transitions of up to 12 K."}, "notes": ["The mesh of phonons stands for a supercell 12 Å wide. The electrons' smearing of 0.4 eV, with which the phonons were calculated, can hide a weak charge-density wave. For the sums over the Fermi surface, the phonons and their coupling were interpolated onto a much denser mesh.", "Our own script gets the gap at 0 K, which is Δ and not 2Δ, from the isotropic transition by Mitrović's fit, the coherence length from that gap, and the penetration depth from λ and the plasma energy, as means over directions for a crystal without defects."], "structure": {"cell": {"a": 3.119, "c": 15.106}, "sites": [["Hf", "3a", 0, 0, 0], ["Ti", "3b", 0, 0, 0.5], ["N", "6c", 0, 0, 0.2474]], "relaxed_in": "r²SCAN", "starting_structure": "a calculated one from the Materials Project"}, "values": {"electron_phonon_coupling_lambda": 0.79, "lambda_by_the_element_that_moves": {"Hf": 0.28, "Ti": 0.32, "N": 0.19}, "three_lowest_branches_share_of_lambda_percent": 38, "most_strongly_coupled_share_of_the_zone_that_gives_half_of_lambda_percent": 37, "superconducting_temperature_K": 11, "superconducting_temperature_at_other_mu_star_K": {"0.10": 14, "0.16": 7.9}, "superconducting_temperature_anisotropic_K": 11, "superconducting_temperature_by_mcmillans_formula_K": 12, "superconducting_temperature_by_allen_and_dynes_formula_K": 12, "superconducting_gap_meV": 1.7, "gap_spread_percent": 49, "london_penetration_depth_nm": 37, "coherence_length_nm": 51, "sommerfeld_coefficient_with_phonon_enhancement_mJ_per_K2_per_mol_of_formula_units": 6.6, "states_of_both_spins_at_fermi_level_per_eV_per_atom": 0.39, "plasma_energy_eV": 7.1, "root_mean_square_fermi_speed_1e6_m_per_s": 0.72, "coupling_weighted_logarithmic_mean_phonon_energy_meV": 27, "coupling_weighted_root_mean_square_phonon_energy_meV": 37, "lambda_times_mean_square_phonon_energy_meV2": 1100, "phonon_energy_below_which_half_of_lambda_lies_meV": 25, "highest_phonon_energy_meV": 70}, "ground_state": {"method": "r²SCAN", "program": "dft", "energy_above_hull_meV_per_atom": 41, "magnetic_order": "none"}, "notes_on_the_results": {"notes": ["The anisotropic transition temperature is from equations that let the gap vary over the Fermi surface, and follow the density of states away from the Fermi level. At a quarter of that temperature, the middle 90% of the states at the Fermi level have gaps of 1.30 to 2.16 meV, a spread of 49% of their mean.", "With an eighth of the points on the mesh for the Fermi surface, λ comes out 6% lower, and the transition 1.5 K lower. That is usually mostly the coarser mesh's own error, and no error bar. The full mesh's density of states is within 3% of the converged one. The phonons' own mesh wasn't refined."]}, "run_times": {"this_property": ["r²SCAN single point (4 atoms, 256 k-points): 2 s on 4 vCPUs (Intel Xeon 6975P-C).", "r²SCAN relaxation (4 atoms, 864 k-points, 4 steps): 11 s on 4 vCPUs (Intel Xeon).", "r²SCAN relaxation (4 atoms, 5,324 k-points, 4 steps): 8 s on 16 vCPUs (AMD EPYC).", "r²SCAN DFPT electron–phonon coupling with its ground state, Boltzmann resistivity and Eliashberg equations (4 atoms, 864 k-points, 32-point q-mesh, 10,976-point fine k- and q-mesh): 31 min on 16 vCPUs (Intel Xeon).", "Together these used 8.2 vCPU-hours."]}}